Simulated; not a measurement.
{"formula": "Ni2PdSi", "space_group": "Cmcm", "property": "plasma frequency and Fermi velocity", "method": {"name": "r²SCAN", "program": "The DFT code and BoltzTraP2 26.3.1", "known_error": "In our tests on 28 metals, its plasma frequencies missed the measured ones by 13% in the median and were mostly too high, most of all in the magnets Fe and FeSn, at 1.7 and 2.6 times the measured."}, "notes": ["BoltzTraP2 interpolated the bands from 380 irreducible k-points. The sums over the Fermi surface are at 300 K, without spin–orbit coupling. The plasma frequency is Drude's, unscreened. All electrons are taken to have one mean free path λ, which isn't calculated. Correlations that make electrons heavier are left out."], "structure": {"cell": {"a": 3.496, "b": 8.314, "c": 6.639}, "sites": [["Ni", "8f", 0, 0.1421, 0.0565], ["Pd", "4c", 0, 0.4399, 0.25], ["Si", "4c", 0, 0.7311, 0.25]], "relaxed_in": "r²SCAN", "starting_structure": "a calculated one from the Alexandria database"}, "values": {"plasma_frequency_eV": 4.75, "rms_fermi_velocity_1e5_m_per_s": 4.52, "resistivity_times_mean_free_path_1e-16_ohm_m2": 10.2, "lowest_plasma_frequency_eV": 4.43, "highest_plasma_frequency_eV": 4.94, "resistivity_times_mean_free_path_along_best_axis_1e-16_ohm_m2": 9.3, "resistivity_times_mean_free_path_along_worst_axis_1e-16_ohm_m2": 12.1}, "ground_state": {"method": "r²SCAN", "program": "dft", "energy_above_hull_meV_per_atom": 44, "magnetic_order": "none"}, "notes_on_the_results": {"notes": ["The plasma frequency is 4.94 eV along b, 4.88 along c and 4.43 along a, with a root mean square of 4.75. On their own k-mesh, these sums have 0.51 states per eV and atom at the Fermi level.", "The resistivity times λ is 9.30 × 10⁻¹⁶ Ω m² along b, 9.61 along c and 12.1 along a, with a harmonic mean of 10.2."]}, "run_times": {"this_property": ["r²SCAN single point with band energies (8 atoms, 480 k-points, bands at 144 k-points): 16 s on 4 vCPUs (AMD EPYC).", "r²SCAN single point with band energies, 2 runs (8 atoms, 480 k-points): 10 s (bands at 380 k-points) and 10 s (bands at 320 k-points) on 16 vCPUs (AMD EPYC).", "BoltzTraP2, band interpolation and Boltzmann transport, 2 runs (8 atoms, 5 bands): 7 s (144 irreducible k-points) and 8 s (380 irreducible k-points) on 4 vCPUs (AMD EPYC).", "Together these used 7.4 vCPU-minutes."]}}